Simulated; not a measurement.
{"material": "amorphous Hf₅₃Y₄₇ oxynitride with 22% N", "nominal_atomic_percent": {"Hf": 20.46, "N": 13.51, "O": 47.89, "Y": 18.15}, "how_its_cells_were_made": "The learned potential PET-MAD-S 1.6 cooled 6 melts of about 101 atoms (starting temperature 4400 to 4500 K) at 98 to 300 K/ps, with its pressure corrected to DFT's, to 45% of their starting temperature, and then to 300 K in a few ps. VASP, in r²SCAN+rVV10 without spin, then relaxed each glass's atoms and volume at 0 K. Springs kept the hot anions from pairing. So fast a quench leaves more disorder than a real glass has, and the composition may really crystallise or unmix.", "cell": "Number 3 of 6. One cell's values scatter about the glass's.", "atoms_in_the_cell": {"Hf": 21, "N": 14, "O": 48, "Y": 18}, "structure": {"method": "A learned potential's quench, last relaxed in r²SCAN+rVV10 by our DFT code.", "cubic_cell_side_angstrom": 11.111, "positions_angstrom": {"Hf": [[10.24, 7.35, 1.68], [10.76, 0.04, 4.86], [6.6, 7.76, 6.1], [0.13, 2.99, 5.03], [1.95, 9.07, 4.09], [8.82, 2.11, 7.55], [2.53, 6.73, 1.74], [0.91, 5.93, 4.33], [9.66, 4.1, 1.82], [3.13, 3.41, 2.29], [10.73, 5.06, 7.43], [2.54, 1.01, 4.68], [8.21, 10.16, 7.57], [9.56, 7.72, 9.16], [5.22, 0.01, 3.41], [3.26, 9.64, 10.36], [8.68, 5.31, 4.58], [8.01, 5.18, 10.07], [6.35, 3.23, 1.76], [2.22, 0.35, 1.54], [6.63, 8.05, 9.39]], "N": [[7.91, 4.09, 0.68], [9.19, 0.47, 6.23], [1.32, 10.93, 3.37], [10.13, 1.45, 9.03], [8.12, 9.47, 9.64], [0.95, 1.43, 6.03], [8.86, 6.66, 3.08], [9.75, 5.58, 9.15], [0.85, 7.43, 2.83], [1.44, 10.72, 10.92], [3.9, 1.58, 3.16], [5.23, 8.64, 10.67], [2.4, 2.23, 0.79], [9.65, 3.64, 6.31]], "O": [[8.1, 3.76, 3.37], [1.67, 7.45, 5.43], [6.15, 9.26, 7.58], [10.6, 5.51, 0.82], [10.79, 7.96, 10.74], [6.07, 0.35, 5.18], [4.64, 7.23, 6.33], [2.55, 7.85, 0.08], [10.12, 1.69, 3.87], [4.67, 0.06, 9.68], [6.55, 10.01, 2.26], [10.66, 4.54, 3.63], [6.96, 2.83, 6.19], [3.63, 10.29, 4.6], [1.23, 4.59, 5.99], [6.17, 7.85, 4.06], [2.28, 5.11, 0.54], [4.44, 3.69, 8.87], [10.25, 9.32, 4.26], [8.04, 7.47, 7.7], [1.06, 9.88, 5.98], [2.3, 1.7, 8.81], [6.27, 1.8, 0.22], [0.97, 4.19, 8.75], [2.94, 6.21, 8.93], [3.94, 10.38, 1.38], [6.2, 5.91, 9.24], [3.45, 8.0, 3.18], [6.54, 1.63, 3.0], [9.43, 9.13, 1.64], [4.56, 6.31, 1.54], [7.16, 0.72, 8.12], [2.78, 9.59, 8.39], [2.61, 5.31, 3.38], [1.8, 2.83, 3.81], [7.01, 5.77, 5.68], [8.15, 9.04, 5.72], [3.79, 1.62, 6.3], [8.53, 0.32, 0.52], [10.32, 2.65, 0.73], [0.36, 7.09, 7.95], [4.67, 3.74, 0.74], [7.71, 3.48, 8.84], [8.05, 7.11, 10.61], [5.12, 4.13, 3.25], [10.2, 9.48, 8.05], [10.25, 6.23, 5.64], [4.37, 4.4, 6.03]], "Y": [[10.52, 8.32, 6.19], [0.78, 2.47, 10.25], [4.31, 5.56, 10.49], [8.5, 2.11, 10.62], [2.73, 3.42, 7.42], [5.17, 8.33, 1.81], [0.98, 6.11, 10.07], [8.19, 8.87, 3.45], [4.62, 6.06, 4.33], [2.73, 7.63, 7.39], [4.18, 2.1, 10.36], [6.09, 4.45, 7.49], [0.94, 0.07, 7.96], [8.04, 1.74, 4.58], [5.08, 0.1, 7.43], [5.18, 2.71, 4.94], [10.13, 10.22, 10.99], [6.57, 10.7, 0.01]]}}, "density": {"method": "The volume that VASP's r²SCAN+rVV10 gave after the learned potential's quench.", "known_error": "It was 4% from the measured density (root mean square) in 45 oxide glasses and dense films.", "g_per_cm3": 7.64}, "thermal_conductivity": {"method": "Calculated by the harmonic theory of Allen and Feldman, in r²SCAN+rVV10 without spin, by our plane-wave PAW DFT code. That relaxed the cell's atoms again at its volume, to 0.003 eV/Å, and found its force constants by perturbation theory, at 500 eV and Γ. They were interpolated to 4×4×4 wavevectors, with the long-ranged forces of the Born charges. A mode's diffusivity sums its couplings to the others by the heat flux, and we gave that sum's delta function a Gaussian's standard deviation of 1.1 meV, which is four spacings of the lower half of the modes. The modes have Bose–Einstein statistics, and the structure is frozen at every temperature. Anharmonicity, the long free paths of sound waves, any electrons' heat and a film's interfaces are left out.", "known_error": "It usually reads low, and it failed its check on films. For about 55 bulk oxide glasses at room temperature, it gave a median 0.8 of the measured value, and 0.65 to 1.1 for eight in ten. About a quarter of those were measured as diffusivities, which we multiplied by our own heat capacities. For 19 oxide and nitride films the median was 0.8 too, but that range was 0.5 to 1.6, and it predicted the changes between one laboratory's films no better than assuming none. In–Zn and In–Ga–Zn oxides read 0.45 to 0.75, and no oxide of Hf or Zr could be checked. Other temperatures are nearly unchecked, and the cold values can be much lower still, as Si₃N₄'s was at 100 K.", "at_300_k_w_per_m_k": 0.807, "along_x_y_and_z_at_300_k_w_per_m_k": [0.771, 0.866, 0.783], "by_temperature_w_per_m_k": {"100 K": 0.422, "150 K": 0.571, "200 K": 0.679, "250 K": 0.754, "300 K": 0.807, "400 K": 0.871, "500 K": 0.905, "600 K": 0.926}}, "dielectric_response": {"method": "Perturbation theory in r²SCAN+rVV10 by our DFT code, on a shifted 2×2×2 mesh, with the ions' part from the harmonic modes at Γ. One soft mode can dominate that part in a cell.", "known_error": "These weren't themselves checked against measurements. In 356 oxide cells both constants were a median 2% above those of a method in VASP, whose static constant erred by about 25% against measured oxides. That one was 1.6 to 1.8 times too high for five of nine films with much La or Zr, and only 0.4 to 0.6 of the four highest measured constants, those of Nb₂O₅, SrTa₂O₆, LaLuO₃ and a bismuth borate.", "electronic_dielectric_constant": 4.81, "static_dielectric_constant": 21.7, "mean_born_charges_e": {"Hf": 4.61, "N": -3.12, "O": -2.54, "Y": 3.84}}, "notes_on_the_results": {"remarks": ["1 of the 6 melts showed Bragg peaks at first, and ended amorphous only when cooled again, faster."]}, "run_times": ["r²SCAN+rVV10 relaxation, perturbation theory with a field and Allen–Feldman sums in our DFT code (101 atoms): 824 s on 16 vCPUs (AMD EPYC)."]}